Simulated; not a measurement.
{"formula": "NiCo5O12", "space_group": "P-1", "property": "relaxed structure and formation energy", "method": {"name": "r²SCAN+U+rVV10 (U = 2.4 eV on Ni and 2.3 eV on Co)", "program": "dft", "known_error": "On oxides and halides with a U in our tests, it missed measured formation enthalpies by 0.03 eV per atom and volumes by 2% on average. Its competing phases and elements may have used any of our builds. Put on one zero, their energies agreed within 0.13 meV per atom in nine of ten, but about one magnetic run in fifty ended in another state."}, "notes": ["A learned potential took the relaxation's first steps, and DFT finished it. No distortion of lower symmetry was looked for, except any that an order of spins or orbitals brings, so the crystal may be unstable against one.", "The hull is built from a list of measured and predicted phases of these elements, in the same method. Most of those were relaxed by a learned potential and then loosely by DFT, which in a few left the potential's cell as it was.", "The energies of the metals with a U, and of O₂, F₂ and Cl₂, each have a shift that is fitted to measured formation enthalpies.", "A label such as Co1 counts that element's sites, in the structure's order.", "The crystal's structure is within 0.1 Å of space group C2/m.", "The formation energy is relative to Ni's fitted energy, Co's fitted energy and O₂'s fitted energy.", "Our list of phases has no other structure of this formula, so none was compared.", "In our tests on oxides, the gap in r²SCAN with a U missed measured ones by 0.5 eV on average, and was about as often too wide as too narrow.", "r²SCAN+U+rVV10 can choose the wrong magnetic order, or give one to a crystal that really has none.", "With a U, an order of the d orbitals can distort a crystal far more than it really does."], "caution": "Some of these results are doubtful; see the notes after them.", "structure": {"cell": {"a": 4.837, "b": 4.837, "c": 8.832, "alpha": 79.57, "beta": 84.75, "gamma": 60.48}, "sites": [["Ni", "1a", 0, 0, 0], ["Co", "1g", 0, 0.5, 0.5], ["Co", "2i", 0.3335, 0.3335, 0], ["Co", "2i", 0.3333, 0.8334, 0.5], ["O", "2i", 0.0002, 0.8689, 0.3927], ["O", "2i", 0.0005, 0.7025, 0.8932], ["O", "2i", 0.3302, 0.6339, 0.1076], ["O", "2i", 0.3331, 0.0351, 0.8932], ["O", "2i", 0.333, 0.4645, 0.6074], ["O", "2i", 0.3336, 0.2022, 0.3926]], "relaxed_in": "r²SCAN+U+rVV10 (U = 2.4 eV on Ni and 2.3 eV on Co)", "before_relaxation": {"source": "a calculated one from the Materials Project", "space_group": "C2/m", "cell": {"a": 4.897, "b": 8.493, "c": 9.618, "beta": 90.05}, "sites": [["Ni", "2a", 0, 0, 0], ["Co", "2d", 0, 0.5, 0.5], ["Co", "4g", 0, 0.3333, 0], ["Co", "4h", 0, 0.1667, 0.5], ["O", "4i", 0.1668, 0, 0.4018], ["O", "4i", 0.3323, 0, 0.9018], ["O", "8j", 0.1663, 0.1662, 0.0982], ["O", "8j", 0.1662, 0.3335, 0.4019]]}}, "values": {"formation_energy_eV_per_atom": -0.783, "energy_above_hull_meV_per_atom": 193, "band_gap_eV": 1.33, "density_g_per_cm3": 5.12, "volume_Å3_per_atom": 9.83, "magnetic_order": "antiferromagnetic", "kind_of_order_is_decided_in_this_method": true, "net_moment_μB_per_formula_unit": 0.0, "dimensions_of_bonding": 2, "is_polar": false, "nearest_neighbours_Å": {"Co–O": 1.86, "Ni–O": 1.86}, "neighbours": {"Ni": "6 O at 1.86 Å [NiO₆ octahedron, angles 83 to 97°]", "Co1, Co2 and Co3": "6 O at 1.86 to 1.87 Å [CoO₆ octahedron, angles 82 to 98°]", "O1, O5 and O6": "3 Co at 1.86 to 1.87 Å", "O2, O3 and O4": "1 Ni at 1.86 Å and 2 Co at 1.86 to 1.87 Å"}, "shortest_distances_of_other_pairs_Å": {"Co–Co": 2.78, "Ni–Co": 2.79}, "lowest_mixture_of_other_formulas": [{"formula": "Co3O4", "space_group": "Fd-3m", "share_of_atoms": 0.648, "formation_energy_eV_per_atom": -1.294, "structure_is_from": "the Materials Project"}, {"formula": "O2", "share_of_atoms": 0.233}, {"formula": "Ni7O8", "space_group": "Fm-3m", "share_of_atoms": 0.119, "formation_energy_eV_per_atom": -1.155, "structure_is_from": "our own calculations"}], "energy_above_that_mixture_meV_per_atom": 193}, "notes_on_the_results": {"notes": ["The crystal's relaxation began in space group C2/m with 18 atoms in the primitive cell, and didn't keep that symmetry.", "Through its 6 O, Ni shares edges with 6 Co. Through their 6 O, Co1 and Co3 each share edges with 6 Co. Through its 6 O, Co2 shares edges with 3 Ni and 3 Co.", "The strongest bonds, judged by their lengths, form layers, and the shortest contact between those is O–O at 2.95 Å.", "Occupations of the d shells' natural orbitals, out of 1 for each spin, with U = 2.3 eV on Co and 2.4 eV on Ni: Ni, 1.00, 0.99 × 2, 0.54, 0.53 in both spins; Co1, majority 0.99 × 3, 0.55 × 2 and minority 0.99 × 2, 0.45, 0.40, 0.15; Co2, majority 0.99 × 3, 0.55 × 2 and minority 0.99 × 2, 0.43, 0.42, 0.15; Co3, majority 0.99 × 3, 0.55 × 2 and minority 0.99 × 2, 0.45, 0.40, 0.15.", "The electrons with a U may settle in several states, and this is the lowest that a search found in this cell. The orbitals with a U have less symmetry than the starting structure, and the atoms were free to follow.", "Whether the band gap is direct is left open, since the calculated cell, of 36 atoms, is nearly 6 copies of a smaller one, whose bands it folds together."]}, "run_times": {"relaxation_and_ground_state": ["r²SCAN+U+rVV10 single point, 9 runs (18 atoms): from 14 s (60 k-points, light settings) to 3.1 min (48 k-points, spin-polarised) on 4 vCPUs (AMD EPYC), summing to 7.3 min.", "r²SCAN+U+rVV10 single point, 48 runs (spin-polarised, light settings): from 8 s (18 atoms, 60 k-points) to 41 s (36 atoms, 72 k-points) on 16 vCPUs, summing to 16 min.", "r²SCAN+U+rVV10 search for the lowest filling of the orbitals, 2 runs (18 atoms, spin-polarised, light settings): 3.0 min (12 k-points) and 7.0 min (18 k-points) on 4 vCPUs (AMD EPYC).", "r²SCAN+U+rVV10 search for the lowest filling of the orbitals (36 atoms, 12 k-points, spin-polarised, light settings): 29 s on 16 vCPUs (AMD EPYC).", "r²SCAN+U+rVV10 single point (18 atoms, 48 k-points, spin-polarised): 17 min on 4 vCPUs (AMD EPYC).", "r²SCAN+U+rVV10 relaxation, 11 runs (spin-polarised): from 17 s (18 atoms, 60 k-points, 2 steps) to 86 s (36 atoms, 128 k-points, 2 steps) on 16 vCPUs, summing to 7.8 min.", "r²SCAN+U+rVV10 single point with band energies, 3 runs (36 atoms, 128 k-points, spin-polarised): from 59 s (bands at 45 k-points) to 95 s (bands at 108 k-points) on 16 vCPUs (AMD EPYC), summing to 3.6 min.", "Together these used 9.9 vCPU-hours."]}}